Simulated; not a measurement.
{"formula": "Rb2NiMnCl6", "space_group": "R-3m", "property": "refractive index and optical absorption", "method": {"name": "r²SCAN+U+rVV10 by independent particles, moved to HSE06's gap, without excitons, local fields, phonons or spin–orbit coupling", "program": "dft", "known_error": "We have no test on magnets, and in our tests on 54 other crystals with direct gaps over 1.2 eV, it missed the refractive index measured below the gap by 3% on average."}, "notes": ["In a magnet one shift for all transitions is crude, and those within an ion's own shell, which colour many such crystals, are missing.", "The onsets share the error of HSE06's gap. In our tests on 44 magnetic insulators of 3d metals, HSE06 missed the measured gap, mostly an edge of absorption, by 0.7 eV on average, and was usually too wide.", "Coordinates of k are in the reciprocal axes of the conventional cell.", "The remaining notes are on the crystal's structure and ground state.", "In our tests on five chlorides and bromides, the gap in r²SCAN with a U was up to 1.5 eV too narrow.", "r²SCAN+U+rVV10 can choose the wrong magnetic order, or give one to a crystal that really has none."], "structure": {"cell": {"a": 6.982, "c": 34.898}, "sites": [["Rb", "6c", 0, 0, 0.1257], ["Rb", "6c", 0, 0, 0.2912], ["Ni", "3a", 0, 0, 0], ["Ni", "3b", 0, 0, 0.5], ["Mn", "6c", 0, 0, 0.4129], ["Cl", "18h", 0.161, 0.839, 0.4589], ["Cl", "18h", 0.1624, 0.8376, 0.04]], "relaxed_in": "r²SCAN+U+rVV10 (U = 2.4 eV on Ni and 1.7 eV on Mn)", "starting_structure": "a calculated one from the Alexandria database"}, "values": {"refractive_index_at_long_wavelengths": 1.79, "electronic_permittivity": 3.2, "refractive_index_at_589_nm": 1.83, "refractive_index_at_589_nm_by_polarisation": {"across c": 1.83, "along c": 1.84}, "birefringence_at_long_wavelengths": 0.013, "birefringence_at_589_nm": 0.014, "abbe_number": 23, "onset_of_direct_absorption_at_1_per_μm_eV": 3.47, "onset_above_band_gap_eV": 0.04, "onset_of_direct_absorption_at_10_per_μm_eV": 3.78, "direct_absorption_at_589_nm_per_μm": 0, "efficiency_of_an_ideal_solar_cell_0.5_μm_thick_by_direct_absorption_percent": 1.4}, "ground_state": {"method": "r²SCAN+U+rVV10", "program": "dft", "energy_above_hull_meV_per_atom": 7, "magnetic_order": "ferrimagnetic"}, "notes_on_the_results": {"notes": ["Every transition is moved up by 0.92 eV, which makes the least direct gap 3.44 eV, as in HSE06. That is also its band gap, to within 0.02 eV.", "The transition across r²SCAN+U+rVV10's least direct gap, at the zone-boundary point k = (0.5, 0, 0.5), is weak: its Kane energy 2|p|²/m is 0.19 eV, as a mean over polarisations (0.29 across c and 0.00 along c). The first transition at that point whose mean Kane energy is 1 eV or more lies 2.82 eV higher.", "Some polarisation reaches 1 per μm at 3.45 eV, and at 3.71 eV all of them do, a spread of 0.26 eV. By axis, it is first reached at 3.45 eV across c and 3.71 eV along c.", "Up to 10 eV, the mean ε₂, smoothed by 0.1 eV, has peaks of 2.0 at 3.9 eV and 0.65 at 5.1 eV."]}, "run_times": {"this_property": ["HSE06 single point with band energies (20 atoms, 25 k-points, bands at 4 k-points, spin-polarised): 95 s on 16 vCPUs (Intel Xeon).", "r²SCAN+U+rVV10 single point with independent-particle optics (20 atoms, 98 k-points, 206 bands, k·p interpolation between the k-points, spin-polarised): 1.8 min on 16 vCPUs (Intel Xeon).", "r²SCAN+U+rVV10 single point with independent-particle optics (20 atoms, 98 k-points, 1 k-point for the optics, 60 empty bands, spin-polarised): 51 s on 16 vCPUs (Intel Xeon).", "Together these used 67 vCPU-minutes."]}}